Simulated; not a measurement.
{"formula": "C10S2Cl6", "space_group": "Pc", "property": "orbital make-up of the electronic states", "method": {"name": "r²SCAN+rVV10, with Löwdin's projections of the states", "program": "our DFT code", "known_error": "In our tests on 61 crystals, our DFT code and VASP agreed within 0.05 eV on a centre and 1 point on a share nine times in ten, but another choice of orbitals often changes a share by 10 to 60% of itself, and typically moves a centre by 0.1 eV, or by 0.3 for an early metal's d and 0.7 for a metal's p."}, "notes": ["Our DFT code projects the states on free atoms' orbitals, made orthogonal by Löwdin's method, and our own script averages over energy, so counts and shares are approximate.", "A shell's centre is the mean energy of the middle 80% of its filled states, over all its element's atoms, and its marks are the means around their 10% and 90% points. Its count includes its share of the bonds, so a formally empty shell has one too.", "Energies are from the valence-band top, and states are counted down to −17 eV. A shell may have gaps between its marks, so its centre is a mean and needn't be a level. Weight in a distant band can pull a mark far out, and the centre too.", "The shares of the highest filled and the lowest empty state are means over any states that are degenerate with them. Those within 0.3 eV can differ, since a flatter band nearby can outweigh that state.", "The rest of the states lies in shells that aren't named, such as most elements' outer s, or in no orbital, as between the atoms.", "The remaining notes are on the crystal's structure and ground state.", "In a crystal of molecules, the gap in r²SCAN+rVV10 was typically 35 to 45% narrower than by G₀W₀ in our tests."], "values": {"filled_shells": {"C 2p": {"electrons_per_atom": 2.8, "centre_eV": null, "lower_mark_eV": null, "upper_mark_eV": -2.1}, "S 3p": {"electrons_per_atom": 3.9, "centre_eV": -4.42, "lower_mark_eV": -9.0, "upper_mark_eV": -0.9}, "Cl 3p": {"electrons_per_atom": 5.0, "centre_eV": -4.26, "lower_mark_eV": -7.7, "upper_mark_eV": -2.1}}, "shares_within_0.3_eV_of_the_valence_band_top_percent": {"C 2p": 45, "S 3p": 38, "Cl 3p": 15, "the rest": 2}, "shares_within_0.3_eV_of_the_conduction_band_bottom_percent": {"C 2p": 71, "S 3p": 16, "Cl 3p": 7, "the rest": 6}, "shares_of_the_highest_filled_state_percent": {"C 2p": 42, "S 3p": 41, "Cl 3p": 15, "the rest": 1}, "shares_of_the_lowest_empty_state_percent": {"C 2p": 72, "S 3p": 12, "Cl 3p": 8, "the rest": 8}}, "structure": {"cell": {"a": 10.621, "b": 3.775, "c": 17.59, "beta": 120.99}, "sites": [["C", "2a", 0, 0.0169, 0], ["C", "2a", 0.037, 0.2738, 0.1379], ["C", "2a", 0.0927, 0.1359, 0.0875], ["C", "2a", 0.567, 0.3138, 0.0103], ["C", "2a", 0.6369, 0.1858, 0.9682], ["C", "2a", 0.6526, 0.4498, 0.0967], ["C", "2a", 0.7913, 0.1795, 0.0123], ["C", "2a", 0.8056, 0.4559, 0.1408], ["C", "2a", 0.8503, 0.0351, 0.9635], ["C", "2a", 0.882, 0.3095, 0.1009], ["S", "2a", 0.5399, 0.0256, 0.8602], ["S", "2a", 0.7275, 0.1189, 0.3573], ["Cl", "2a", 0.067, 0.1539, 0.4374], ["Cl", "2a", 0.1648, 0.3868, 0.2454], ["Cl", "2a", 0.2779, 0.1071, 0.1301], ["Cl", "2a", 0.379, 0.2995, 0.9557], ["Cl", "2a", 0.5621, 0.388, 0.6466], ["Cl", "2a", 0.8936, 0.3456, 0.7434]], "relaxed_in": "r²SCAN+rVV10", "starting_structure": "a calculated one from the Materials Cloud three-dimensional crystals database, as copied in the data set Massive Atomic Diversity"}, "ground_state": {"method": "r²SCAN+rVV10", "program": "our DFT code", "energy_above_hull_meV_per_atom": 144, "magnetic_order": "none"}, "notes_on_the_results": {"notes": ["Part of C 2p lies far down, among the s bands, which pull its lower mark down to −13.7 eV, and can pull its centre too, which comes out at −7.11 eV, so neither is given as a value."]}, "run_times": {"this_property": ["Our DFT code, r²SCAN+rVV10 single point with density of states (36 atoms, 63 k-points, 360-point k-mesh for the density of states): 3.8 min on 16 vCPUs (Intel Xeon)."]}}